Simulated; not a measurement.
{"title": "Selective deposition: MoO₂Cl₂ [dichlorodioxomolybdenum] on a layer of the inhibitor CF₃COOH [trifluoroacetic acid] on bare Mo(110)", "layer": {"each_molecule_binds_by": "CF₃COOH → C₂OF₃* + O* + ½ H₂", "molecules_in_the_full_cell": 6, "molecules_per_nm2": 3.9, "note": "The layer is taken as given here, whether or not it would form and last at a process's temperature."}, "notation": "A star marks what is bound to the surface, and an inhibitor's group is written as its formula in square brackets.", "series": [{"series": "Selective deposition: MoO₂Cl₂ [dichlorodioxomolybdenum] on a layer of CF₃COOH [trifluoroacetic acid] on each surface", "what_changes": "the surface"}, {"series": "Selective deposition: each precursor on a layer of CF₃COOH [trifluoroacetic acid] on bare Mo(110)", "what_changes": "the precursor"}, {"series": "Selective deposition: MoO₂Cl₂ [dichlorodioxomolybdenum] on a layer of each inhibitor on bare Mo(110)", "what_changes": "the inhibitor"}], "method": {"slab": "The slab was cut from the bulk crystal, with 4 atomic layers. The lowest 2 are held at the bulk's places. Its pattern was then repeated in a wider cell. Learned potentials proposed the layer's packing. For this record DFT relaxed all but the 44 held atoms of the slab's 130 (Mo₈₈C₁₂O₁₂F₁₈), in a periodic cell of 12.96 by 13.34 Å at 117° (1.54 nm²) that is 25 Å high. Those atoms and that height are the full layer's.", "dft": "Plane-wave PAW DFT, with a cutoff of 570 eV (around which the plane waves fade out), a 2×2 mesh of k-points shifted from Γ by 0.5 and 0.5 of a step, Gaussian smearing of 0.2 eV and a dipole correction. Each gas is one molecule in a box, at the same cutoff. Structures were converged on r²SCAN+rVV10's own forces, to 0.05 eV/Å, or at worst 0.1, unless a doubt says otherwise, by our optimiser, in which a learned potential only chooses the next point. Each energy is then a single point with a search for lower electronic states, magnetic ones included. The values in optB88-vdW and rev-vdW-DF2 are such single points on r²SCAN+rVV10's structures, and not those methods' own minima or saddles.", "search": "The structures were proposed by the potential PET-MAD (PET-MAD-S 1.6, learned from r²SCAN without spin), with D3(BJ) added. For binding, the whole precursor was dropped on the layer from up to 32 starts, and the lowest were briefly annealed with the layer. A reaction's own start counts as bound too, unless the potential's way in to it has a hump that would hinder it. A lower start behind such a hump is noted, or listed as a reaction if it binds by over 1.8 eV. Each search's energies count from the lowest, in DFT, of a few forms of the layer alone, among them any lower one that it had itself made. These reactions were searched, unless a note says otherwise: the sort that is fastest on the clean face and up to two others, at the roomiest places that the layer leaves, and the likeliest of a few sorts of attack on the inhibitor. For each, the precursor was lowered into the layer from up to 32 starts, held with its bonds half made, and annealed. The lowest structures were climbed to saddles, or scanned along those bonds. Where the top was low, the precursor was also drawn back out by stages, to look for a higher point on its way in. DFT then converged the best path's top and its products, but didn't follow the path between them. A saddle has a negative curvature in DFT along the reacting bonds, and may have soft unstable motions besides. Where none was reached, the top is a structure that springs held, without the springs' energy, which can lie above or below the true saddle. Where the way in has a top too, the values are for the one whose free energy at 500 K is estimated to be higher, and each rate takes whichever is higher by its own method and temperature. A second learned potential also annealed some of the best structures, and its structure is used where DFT found that clearly lower. A lower pose or path, or another reaction altogether, may exist.", "warnings": "The optimiser's points go through the program's interface for dynamics, which can warn of a trajectory's energy whenever the search jumps to an unrelated structure. A real change of electronic state at a given structure shows against its single point, and is then listed as a doubt.", "states": "All of these are r²SCAN+rVV10's, unless a key names another method. An atom's number is its place in the cell, and a bonded neighbour is any atom within about 1.3 times the sum of the covalent radii, which at a saddle can be a mere contact. Energies count from the surface before the step, with any arriving gas far away. Atoms' moments are Hirshfeld's. The dipole is the whole cell's, and is positive where its positive end is on top. The room above a site is the mean distance to the inhibitors' nearest heavy atom from points 1.5, 3 and 4.5 Å above it, each counted up to 6 Å. Positions are those of the precursor and the atoms that hold it, with the vacuum along +z.", "rates": "Rates are by transition-state theory, from each named method's energies on r²SCAN+rVV10's structures, with a value for each temperature. The spread is the range of the methods' logarithms. rev-vdW-DF2 and optB88-vdW are close kin, so their agreement shows little. Gases are ideal, with their translation, rigid rotation, symmetry number and spin. Vibrations from the clean face are r²SCAN+rVV10's harmonic ones for the same sort of state without the inhibitor, so they leave out any entropy that crowding takes. Estimated vibrations come from a rule of ours, which turns a gas's rigid motions into soft vibrations and is fitted to calculated ones, so their prefactors are only typical ones. On 919 calculated states, most of them outside that fit, it misses the free energy's thermal part by 12% on average (about 13-fold in a rate at 280 °C), and by far more with bulky ligands, so it's shifted to match a like calculated state where there is one. Every site is taken to cover 0.2 nm², to match the calculated one, to ignore its neighbours and to trap each molecule that strikes it while it's empty. Desorption follows from that by detailed balance. “At once” marks a constant over kT/h, about 10¹³ s⁻¹, where this theory fails and no spread is given. A reaction's rate is how fast an unreacted site is converted for good, if that were its only reaction. A product can fall back until its by-product leaves, or until a further step uses it up, which is assumed to take a second. Only the time that a site spends unreacted is counted, so a rate can exceed that step's. The rate includes the wait for a molecule, so it can't exceed the collisions, and methods that all reach that limit may still differ on the barrier. Tunnelling, other conformers and a weakly bound molecule's free gliding are left out, so the spread isn't the whole error. These are single steps on an ideal face, and not rates of growth."}, "known_errors": ["This method's transition states missed our check against measurements: r²SCAN+rVV10 put 18 of 19, mostly of small molecules on silicon and metals, lower against the gas than experiments do, and was off by 0.38 eV on average (76% of their mean size, or 3.7 decades in a rate at 250 °C), and rev-vdW-DF2 by 0.30 eV (59%). A second check judged r²SCAN+rVV10's mean errors by pass marks that we fixed beforehand. Its measurements are mostly of small molecules, and its desorptions mostly of weakly bound ones, near 200 K. The 55 free-energy barriers to desorption from metals were 22% off, mostly too high, which passes, but is no better than guessing one value for all (rev-vdW-DF2 was 30% off, mostly too low, and misses). Without Au and Ag r²SCAN+rVV10's error is 32%, which would miss. The 31 on bare oxides and graphite were 18% off, which passes (rev-vdW-DF2 was 29% off, and misses). The 20 prefactors of desorption were 1.5 decades off, mostly too high, which only just passes, but is no better than guessing one value for all. The 16 free-energy barriers to a first reaction on metals were 26% off, mostly too low, which misses (rev-vdW-DF2 was 26% off, mostly too low, and misses). The 14 free-energy barriers to a layer's decomposition on metals were 51% off, mostly too high, which misses, and is no better than guessing one value for all (rev-vdW-DF2 was 50% off, and misses). The worst was four times too high, in a perfect layer that left its fragments no free site, and 3 more layers gave no value. The 10 chances that a precursor reacts at a collision were 4.2 decades off, too high in 8, which misses, and is no better than guessing one value for all (rev-vdW-DF2 was 4.0 decades off, too high in 8, and misses). About half of those references are our estimates from the dose that saturates a face, whereas the calculation is for its best site. The 12 chances that H₂ or CH₄ reacts at a collision with a metal were 1.6 decades off, too high in 12, which passes (rev-vdW-DF2 was 1.0 decades off, too high in 10, and passes). The 43 full layers' densities were 27% off, which misses. On metals the outcome was right for 42 of 43 molecules that react on heating, and 18 of 27 that leave whole, which misses. Another 5 of its slowest cases hadn't ended. No rate was checked for a precursor of Mo, Ru or Hf, on a native oxide, or for any precursor on a layer.", "The layer is one packing in a small periodic cell, on an ideal slab, and a missing molecule repeats in every cell. A real layer has a range of gaps, and boundaries and dirt, and can spread aside to make room. A co-reactant can also change it, as by hydrolysing a silane's remaining ligands. So these numbers don't say whether a real film grows. No barrier in a layer has been checked against a measurement.", "Forty cases on layers were searched again, from another seed and with twice the effort. In r²SCAN+rVV10, 76 bound states moved by 0.06 eV on average (5% of the binding), and three were lower by 0.2 to 0.9 eV. 126 reactions' tops moved by 0.15 eV (13% of their mean distance from the gas's level): 12 were lower by 0.2 to 1.3 eV, and 14 higher by 0.2 to 1.0. So the fastest rate at 250 °C moved over a hundredfold on 17 of 75 faces. Both searches share their potentials and their rules for sites, and can miss the same path.", "Outside the rates, energies are electronic ones, extrapolated to no smearing, with no zero-point, thermal or entropy terms and no spin–orbit coupling. They hold for this slab and coverage, and the slab's size wasn't varied for this case.", "These are calculated steps on ideal slabs, and no forecast of whether or where a film grows, even where the methods agree. A rule that we built on such steps called 22 of 50 published cases of selective deposition rightly (44%), where always saying “no selectivity” gets 25."], "on_the_full_layer": {"the_layer_alone": {"room_above_the_roomiest_site_Å": 2.4, "work_function_eV": 6.12, "dipole_e_Å": -1.11}, "binding": {"value": {"quantity": "adsorption energy of the whole precursor, which is negative where it binds", "eV": {"r²SCAN+rVV10": -1.93, "optB88-vdW": -1.61, "rev-vdW-DF2": -1.44}, "agreement": "The slab's 3 methods with dispersion agree on the sign, and span 0.49 eV, or 25% of r²SCAN+rVV10's value."}, "held_by": "bonding of its O to the face's Mo, bonding of its Mo to an inhibitor's O and bonding of its Mo to the face's Mo", "shortest_distances_Å": {"its O to the face's Mo": 2.03, "its Mo to an inhibitor's O": 2.06}, "height_of_its_Mo_above_the_undisturbed_layer's_highest_heavy_atom_Å": -0.9, "bader_charge_of_the_bound_molecule_e": -0.43}, "reactions": [{"sort": "scission of its Mo–Cl bond", "equation": "MoO₂Cl₂ → MoO₂Cl* + Cl*", "outcome": "No barrier to the change of bonds was calculated, since in the learned potential this path's top lay over 0.4 eV under the gas, and the precursor didn't stay whole at its start.", "values": [{"quantity": "reaction energy with all the products on the surface, from the layer and the gas apart", "eV": {"r²SCAN+rVV10": -0.77, "optB88-vdW": -0.56, "rev-vdW-DF2": -0.41}, "agreement": "The slab's 3 methods with dispersion agree on the sign, and span 0.36 eV, or 47% of r²SCAN+rVV10's value."}], "states": [{"state": "the products on the surface", "energy_eV": -0.77, "lengths_Å": {"Mo131–Cl134": 2.88, "Cl134–Mo73": 2.46}, "height_of_its_Mo_above_the_undisturbed_layer's_highest_heavy_atom_Å": -0.5, "bonded_neighbours_Å": {"Mo73": "O123 2.11, Cl134 2.46, 10 Mo at 2.61 to 3.18", "Mo131": "O132 1.67, O133 1.67, O123 2.03, Cl135 2.25, Cl134 2.88", "Cl134": "Mo73 2.46, Mo72 2.56, Mo131 2.88"}, "bader_charges_e": {"Mo73": 0.43, "Mo131": 2.52, "Cl134": -0.55}, "work_function_eV": 6.1, "dipole_e_Å": -1.09}]}, {"sort": "scission of its Mo–O bond", "equation": "MoO₂Cl₂ → MoOCl₂* + O*", "outcome": "DFT converged a saddle, which in the learned potential leads from the whole precursor to the products. On the way in between the inhibitors, the potential found no hump that lay above both its own top of the reaction and a level 1.1 eV under the gas.", "doubts": ["Some of these results are doubtful; see the notes after them."], "values": [{"quantity": "energy of the saddle, from the layer and the gas apart", "eV": {"r²SCAN+rVV10": -1.57, "optB88-vdW": -1.3, "rev-vdW-DF2": -1.11}, "agreement": "The slab's 3 methods with dispersion agree on the sign, and span 0.46 eV, or 29% of r²SCAN+rVV10's value."}, {"quantity": "barrier, from the bound precursor to the saddle", "eV": {"r²SCAN+rVV10": 0.36, "optB88-vdW": 0.31, "rev-vdW-DF2": 0.33}, "agreement": "The slab's 3 methods with dispersion span 0.05 eV, or 14% of r²SCAN+rVV10's value."}, {"quantity": "that top less the same reaction's on the clean face, each from its own reactants apart, in its own cell and at its own best site, which needn't be the same one", "eV": {"r²SCAN+rVV10": 3.59, "optB88-vdW": 3.33, "rev-vdW-DF2": 3.54}, "agreement": "The slab's 3 methods with dispersion agree on the sign, and span 0.26 eV, or 7% of r²SCAN+rVV10's value."}, {"quantity": "reaction energy with all the products on the surface, from the layer and the gas apart", "eV": {"r²SCAN+rVV10": -1.69, "optB88-vdW": -1.38, "rev-vdW-DF2": -1.18}, "agreement": "The slab's 3 methods with dispersion agree on the sign, and span 0.51 eV, or 30% of r²SCAN+rVV10's value."}], "states": [{"state": "the reaction's top", "energy_eV": -1.57, "lengths_Å": {"Mo131–O133": 2.9, "O133–Mo77": 2.13}, "height_of_its_Mo_above_the_undisturbed_layer's_highest_heavy_atom_Å": -0.8, "bonded_neighbours_Å": {"Mo77": "O109 1.99, O89 2.11, O133 2.13, 10 Mo at 2.69 to 3.31", "Mo131": "O132 1.66, O123 2.01, O103 2.44, Cl134 2.24, Cl135 2.24, Mo73 3.21", "O133": "Mo73 1.97, Mo72 2.02, Mo77 2.13"}, "bader_charges_e": {"Mo77": 0.91, "Mo131": 2.25, "O133": -1.05}, "moments_muB": {"cell": 0.85, "Mo77": -0.01, "Mo131": 0.68, "O133": 0.0}, "work_function_eV": 6.21, "dipole_e_Å": -1.17}, {"state": "the products on the surface", "energy_eV": -1.69, "lengths_Å": {"Mo131–O133": 3.32, "O133–Mo77": 2.11}, "height_of_its_Mo_above_the_undisturbed_layer's_highest_heavy_atom_Å": -0.7, "bonded_neighbours_Å": {"Mo77": "O109 1.99, O133 2.11, O89 2.11, 10 Mo at 2.69 to 3.30", "Mo131": "O132 1.66, O123 2.03, O103 2.30, Cl135 2.25, Cl134 2.26, Mo73 3.45", "O133": "Mo73 1.96, Mo72 2.01, Mo77 2.11"}, "bader_charges_e": {"Mo77": 0.93, "Mo131": 2.27, "O133": -1.03}, "moments_muB": {"cell": 0.97, "Mo77": 0.0, "Mo131": 0.75, "O133": 0.0}, "work_function_eV": 6.23, "dipole_e_Å": -1.19}], "positions_Å": {"the reaction's top": "Mo72 1.69 10.76 12.71; Mo73 1.09 8.06 12.58; Mo77 -1.05 10.25 12.71; O103 2.12 5.58 14.38; O123 -0.02 6.95 13.95; Mo131 0.94 7.27 15.69; O132 2.35 8.08 16.02; O133 0.60 9.48 13.84; Cl134 -0.65 8.52 16.64; Cl135 0.73 5.52 17.06"}, "notes_on_the_results": {"doubts": ["The single point of the reaction's top lies 0.16 eV below the run that made its structure, so the two are probably in different electronic states."]}}, {"sort": "an attack at the O that anchors the inhibitor, with a ligand going to the face's Mo", "equation": "[O]* + MoO₂Cl₂ → Cl* + [O]MoO₂Cl*", "outcome": "The learned potential found no barrier to the change of bonds, and DFT didn't test that.", "doubts": ["What leaves is a radical, with one unpaired electron.", "Some of these results are doubtful; see the notes after them."], "values": [{"quantity": "reaction energy with all the products on the surface, from the layer and the gas apart", "eV": {"r²SCAN+rVV10": -0.68, "optB88-vdW": -0.5, "rev-vdW-DF2": -0.34}, "agreement": "The slab's 3 methods with dispersion agree on the sign, and span 0.34 eV, or 50% of r²SCAN+rVV10's value."}, {"quantity": "reaction energy with its last product in the gas, from the layer and the gas apart", "eV": {"r²SCAN+rVV10": 2.87, "optB88-vdW": 2.85, "rev-vdW-DF2": 2.87}, "agreement": "The slab's 3 methods with dispersion agree on the sign, and span 0.02 eV, or 1% of r²SCAN+rVV10's value."}], "states": [{"state": "the products on the surface", "energy_eV": -0.68, "lengths_Å": {"Mo131–O123": 2.02, "Mo131–Cl134": 2.93, "Cl134–Mo73": 2.46, "O123–Mo73": 2.1}, "height_of_its_Mo_above_the_undisturbed_layer's_highest_heavy_atom_Å": -0.5, "bonded_neighbours_Å": {"Mo73": "O123 2.10, Cl134 2.46, 10 Mo at 2.62 to 3.16", "O123": "Mo131 2.02, Mo73 2.10, Mo74 2.13, Mo78 2.16", "Mo131": "O133 1.67, O132 1.67, O123 2.02, Cl135 2.24, Cl134 2.93", "Cl134": "Mo73 2.46, Mo72 2.52, Mo131 2.93"}, "bader_charges_e": {"Mo73": 0.44, "O123": -1.18, "Mo131": 2.52, "Cl134": -0.53}, "work_function_eV": 6.07, "dipole_e_Å": -1.06}, {"state": "the surface without what leaves", "energy_eV": 2.87, "lengths_Å": {"Cl134–Mo73": 2.47}, "bonded_neighbours_Å": {"Mo73": "O95 2.05, Cl134 2.47, 10 Mo at 2.60 to 3.16", "Cl134": "Mo73 2.47, Mo78 2.48, Mo74 2.60"}, "bader_charges_e": {"Mo73": 0.47, "Cl134": -0.5}, "work_function_eV": 6.03, "dipole_e_Å": -1.02}], "notes_on_the_results": {"doubts": ["The surface without what leaves was built afresh from the undisturbed layer, which gave a lower form than the search's own. No path to that form was searched."]}}], "rates": {"celsius": [250, 400, 550], "gas_pressure_Pa": 10, "log10_collisions_with_a_site_per_second": [4.2, 4.2, 4.1], "the_whole_molecule": {"vibrations": "estimated", "entropy_of_adsorption_J_per_mol_K_at_400_C_and_1_bar": -196, "desorption": {"log10_prefactor_per_second_at_400_C": 18.2, "arrhenius_activation_energy_eV_at_400_C": {"r²SCAN+rVV10": 1.82, "rev-vdW-DF2": 1.32, "optB88-vdW": 1.5}, "log10_rate_constant_per_second": {"r²SCAN+rVV10": [0.6, 4.5, 7.0], "rev-vdW-DF2": [5.4, 8.3, 10.0], "optB88-vdW": [3.7, 7.0, 9.0], "spread": [4.8, 3.8, 3.0]}}, "log10_share_of_sites_taken_if_it_did_not_react": {"r²SCAN+rVV10": [0.0, -0.5, -2.9], "rev-vdW-DF2": [-1.2, -4.1, -5.9], "optB88-vdW": [-0.1, -2.8, -4.9], "spread": [1.2, 3.6, 3.0]}}, "reactions": [{"equation": "MoO₂Cl₂ → MoO₂Cl* + Cl*", "note": "No barrier was found on the path to its product. By r²SCAN+rVV10 at 250 °C its product mostly falls back, so its rate rests on the assumed further step, and would be higher if that is quicker.", "vibrations": "from the clean face and estimated", "log10_rate_per_site_per_second_if_it_were_the_only_reaction": {"r²SCAN+rVV10": [-11.2, -9.2, -10.0], "rev-vdW-DF2": [-11.1, -11.8, -12.2], "optB88-vdW": [-10.3, -10.7, -11.3], "spread": [0.9, 2.6, 2.2]}}, {"equation": "MoO₂Cl₂ → MoOCl₂* + O*", "note": "By r²SCAN+rVV10 at 250 °C its product mostly falls back, so its rate rests on the assumed further step, and would be higher if that is quicker.", "vibrations": "estimated", "over_its_transition_state_from_the_bound_molecule": {"log10_prefactor_per_second_at_400_C": 13.2, "arrhenius_activation_energy_eV_at_400_C": {"r²SCAN+rVV10": 0.42, "rev-vdW-DF2": 0.39, "optB88-vdW": 0.37}, "log10_rate_constant_per_second": {"r²SCAN+rVV10": [9.2, 10.1, 10.6], "rev-vdW-DF2": [9.5, 10.3, 10.8], "optB88-vdW": [9.7, 10.5, 11.0], "spread": [0.5, 0.4, 0.4]}}, "log10_reverse_rate_constant_per_second": {"r²SCAN+rVV10": [11.5, 11.9, 12.1], "rev-vdW-DF2": [12.0, 12.3, 12.4], "optB88-vdW": [11.9, 12.2, 12.4], "spread": [0.5, 0.4, 0.3]}, "log10_rate_of_first_reaching_its_product_per_site_per_second": {"r²SCAN+rVV10": [4.2, 4.2, 4.1], "rev-vdW-DF2": [4.2, 4.2, 4.1], "optB88-vdW": [4.2, 4.2, 4.1], "spread": [0.0, 0.0, 0.0]}, "log10_rate_per_site_per_second_if_it_were_the_only_reaction": {"r²SCAN+rVV10": [-2.4, -2.4, -4.4], "rev-vdW-DF2": [-3.7, -6.1, -7.5], "optB88-vdW": [-2.3, -4.5, -6.3], "spread": [1.4, 3.7, 3.1]}}, {"equation": "[O]* + MoO₂Cl₂ → Cl* + [O]MoO₂Cl*, where the inhibitor's group is in square brackets", "note": "No barrier was found on the path to its product. By r²SCAN+rVV10 at 250 °C its product mostly falls back, so its rate rests on the assumed further step, and would be higher if that is quicker.", "vibrations": "estimated", "log10_rate_per_site_per_second_if_it_were_the_only_reaction": {"r²SCAN+rVV10": [-12.0, -9.9, -10.5], "rev-vdW-DF2": [-11.8, -12.4, -12.7], "optB88-vdW": [-10.8, -11.1, -11.6], "spread": [1.2, 2.5, 2.2]}}]}}, "on_the_layer_with_one_molecule_missing": {"the_layer_alone": {"room_above_the_roomiest_site_Å": 2.5, "work_function_eV": 5.93, "dipole_e_Å": -0.94}, "binding": {"value": {"quantity": "adsorption energy of the whole precursor, which is negative where it binds", "eV": {"r²SCAN+rVV10": -2.31, "optB88-vdW": -1.96, "rev-vdW-DF2": -1.87}, "agreement": "The slab's 3 methods with dispersion agree on the sign, and span 0.44 eV, or 19% of r²SCAN+rVV10's value."}, "held_by": "bonding of its Mo to the face's Mo and bonding of its O to the face's Mo", "shortest_distances_Å": {"its O to the face's Mo": 2.08, "its Mo to the face's Mo": 2.66}, "height_of_its_Mo_above_the_undisturbed_layer's_highest_heavy_atom_Å": -1.5, "bader_charge_of_the_bound_molecule_e": -1.18}, "reactions": [{"sort": "scission of its Mo–Cl bond", "equation": "MoO₂Cl₂ → MoO₂Cl* + Cl*", "outcome": "Its products lie above any top that was found, so it rises to them.", "values": [{"quantity": "reaction energy with all the products on the surface, from the layer and the gas apart", "eV": {"r²SCAN+rVV10": -2.02, "optB88-vdW": -1.48, "rev-vdW-DF2": -1.34}, "agreement": "The slab's 3 methods with dispersion agree on the sign, and span 0.68 eV, or 34% of r²SCAN+rVV10's value."}], "states": [{"state": "the products on the surface", "energy_eV": -2.02, "lengths_Å": {"Mo124–Cl128": 2.78, "Mo124–Mo80": 2.81, "Cl128–Mo74": 2.61}, "height_of_its_Mo_above_the_undisturbed_layer's_highest_heavy_atom_Å": -1.2, "bonded_neighbours_Å": {"Mo74": "O123 2.00, O116 2.11, 10 Mo at 2.59 to 3.28, Cl128 2.61", "Mo80": "O126 2.04, O102 2.15, 11 Mo at 2.67 to 3.14", "Mo124": "O125 1.65, O102 2.10, O126 2.10, Cl127 2.29, Cl128 2.78, Mo80 2.81", "Cl128": "Mo70 2.53, Mo74 2.61, Mo124 2.78"}, "bader_charges_e": {"Mo74": 0.76, "Mo80": 0.42, "Mo124": 2.08, "Cl128": -0.52}, "moments_muB": {"cell": 0.99, "Mo74": 0.0, "Mo80": -0.02, "Mo124": 0.88, "Cl128": 0.02}, "work_function_eV": 6.06, "dipole_e_Å": -1.04}], "positions_Å": {"the products on the surface": "Mo70 3.39 5.94 12.76; Mo74 0.85 5.40 12.75; Mo75 5.78 3.79 12.61; Mo80 3.03 3.14 12.63; O102 3.74 1.68 14.03; Mo124 3.44 3.22 15.41; O125 2.45 3.28 16.73; O126 4.22 4.31 13.80; Cl127 5.57 3.15 16.23; Cl128 2.18 5.67 14.97"}}], "not_searched": ["No further reaction was searched, since in the learned potential the precursor reacts freely with the face itself."], "rates": {"celsius": [250, 400, 550], "gas_pressure_Pa": 10, "log10_collisions_with_a_site_per_second": [4.2, 4.2, 4.1], "the_whole_molecule": {"vibrations": "estimated", "entropy_of_adsorption_J_per_mol_K_at_400_C_and_1_bar": -196, "desorption": {"log10_prefactor_per_second_at_400_C": 18.2, "arrhenius_activation_energy_eV_at_400_C": {"r²SCAN+rVV10": 2.19, "rev-vdW-DF2": 1.76, "optB88-vdW": 1.85}, "log10_rate_constant_per_second": {"r²SCAN+rVV10": [-3.0, 1.8, 4.7], "rev-vdW-DF2": [1.2, 5.0, 7.4], "optB88-vdW": [0.3, 4.4, 6.8], "spread": [4.2, 3.2, 2.7]}}, "log10_share_of_sites_taken_if_it_did_not_react": {"r²SCAN+rVV10": [0.0, 0.0, -0.7], "rev-vdW-DF2": [0.0, -0.9, -3.3], "optB88-vdW": [0.0, -0.4, -2.7], "spread": [0.0, 0.9, 2.6]}}, "reactions": [{"equation": "MoO₂Cl₂ → MoO₂Cl* + Cl*", "note": "Its energy rises all the way to its products, with no transition state. By r²SCAN+rVV10 at 250 °C its product mostly falls back, so its rate rests on the assumed further step, and would be higher if that is quicker, as when its parts move apart on the metal or one of them desorbs.", "vibrations": "from the clean face and estimated", "log10_rate_of_first_reaching_its_product_per_site_per_second": {"r²SCAN+rVV10": [4.2, 4.2, 4.1], "rev-vdW-DF2": [4.2, 4.2, 4.1], "optB88-vdW": [4.2, 4.2, 4.1], "spread": [0.0, 0.0, 0.0]}, "log10_rate_per_site_per_second": {"r²SCAN+rVV10": [-2.7, -2.1, -2.5], "rev-vdW-DF2": [-5.1, -4.9, -6.5], "optB88-vdW": [-4.6, -4.0, -5.6], "spread": [2.4, 2.8, 4.0]}}]}}, "run_times": ["annealing of the layer with the learned potential PET-MAD and D3(BJ), 2 runs (123 to 130 atoms): 365 to 418 s each on 16 vCPUs (AMD EPYC, Intel Xeon).", "search for the precursor's poses on the layer with the learned potential PET-MAD and D3(BJ), 2 runs (128 to 135 atoms): 642 to 830 s each on 16 vCPUs (AMD EPYC).", "search for the precursor's reaction in the layer with the learned potential PET-MAD and D3(BJ), 4 runs (128 to 135 atoms): 2,145 to 4,124 s each on 16 vCPUs (AMD EPYC, Intel Xeon).", "r²SCAN+rVV10 relaxation of a molecule in the DFT code, with the learned potential PET-MAD choosing the steps, 2 runs (5 atoms): 22 to 299 s each on 8 vCPUs (AMD EPYC, Intel Xeon).", "r²SCAN+rVV10 single point of a molecule in the DFT code, with a search for lower electronic states, 2 runs (5 atoms): 30 to 60 s each on 8 vCPUs (AMD EPYC, Intel Xeon).", "r²SCAN+rVV10 relaxation, with the learned potential PET-MAD choosing the steps, 17 runs (123 to 135 atoms): 71 to 1,502 s each on 16 vCPUs (AMD EPYC, Intel Xeon).", "anneals by molecular dynamics, and relaxations with a learned potential, and not DFT, 6 runs (128 to 135 atoms): 135 to 167 s each on one shared H100.", "r²SCAN+rVV10 single point, with a search for lower electronic states, 12 runs (123 to 135 atoms): 1,072 to 5,611 s each on 16 vCPUs (AMD EPYC, Intel Xeon).", "r²SCAN+rVV10 relaxation, with the learned potential PET-MAD choosing the steps, 3 runs (128 to 135 atoms): 995 to 2,446 s each on 32 vCPUs (AMD EPYC, Intel Xeon).", "r²SCAN+rVV10 single point, with a search for lower electronic states, 5 runs (128 to 135 atoms): 560 to 1,072 s each on 32 vCPUs (AMD EPYC, Intel Xeon).", "r²SCAN+rVV10 search for a saddle in the DFT code, with the learned potential PET-MAD choosing the steps, 4 runs (128 to 135 atoms): 552 to 1,785 s each on 16 vCPUs (AMD EPYC, Intel Xeon).", "r²SCAN+rVV10 search for a saddle in the DFT code, with the learned potential PET-MAD choosing the steps, 2 runs (128 to 135 atoms): 1,072 to 4,575 s each on 32 vCPUs (Intel Xeon).", "rev-vdW-DF2 single point, with a search for lower electronic states, 6 runs (123 to 135 atoms): 599 to 2,821 s each on 16 vCPUs (AMD EPYC, Intel Xeon).", "optB88-vdW single point, with a search for lower electronic states, 6 runs (123 to 135 atoms): 607 to 993 s each on 16 vCPUs (AMD EPYC, Intel Xeon).", "rev-vdW-DF2 single point of a molecule in the DFT code, with a search for lower electronic states, 2 runs (5 atoms): 27 to 37 s each on 8 vCPUs (AMD EPYC).", "optB88-vdW single point of a molecule in the DFT code, with a search for lower electronic states, 2 runs (5 atoms): 28 to 39 s each on 8 vCPUs (AMD EPYC).", "rev-vdW-DF2 single point, with a search for lower electronic states, 6 runs (128 to 135 atoms): 331 to 764 s each on 32 vCPUs (AMD EPYC, Intel Xeon).", "optB88-vdW single point, with a search for lower electronic states, 6 runs (128 to 135 atoms): 285 to 710 s each on 32 vCPUs (AMD EPYC, Intel Xeon)."]}